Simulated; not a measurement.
{"formula": "CaZnGe2O6", "space_group": "C2/c", "property": "shifts of the vibrations at Γ with pressure", "method": {"name": "harmonic modes at Γ, from force constants by perturbation theory in r²SCAN, in cells with 2% less and more volume, with the shape and atoms relaxed", "program": "The DFT code, with our own scripts for the modes and their slopes", "known_error": "In our tests on 14 insulators without moments, half of 62 measured slopes, all under 10 cm⁻¹ per GPa, were met within 0.4, and nine in ten within 1.1."}, "notes": ["A Grüneisen parameter is −d ln ν/d ln V, and a slope is that times the frequency over the bulk modulus, both at zero pressure and 0 K.", "In our tests, two codes' Grüneisen parameters differed by up to 0.15 for lines above 170 cm⁻¹, and mostly by up to 0.4 for those from 90 to 150, and none under 90 was compared. For a line near 90 cm⁻¹ that pressure softens fast, they were −5.9 and −4.4.", "Polar modes are taken at their transverse frequencies.", "The cell's angles change too, so the axes' changes needn't add up to the volume's.", "The remaining notes are on the crystal's structure and ground state.", "The gap in r²SCAN is typically 20 to 30% too narrow, by our tests."], "structure": {"cell": {"a": 10.173, "b": 8.958, "c": 5.434, "beta": 105.26}, "sites": [["Ca", "4e", 0, 0.1956, 0.25], ["Zn", "4e", 0, 0.5916, 0.25], ["Ge", "8f", 0.2157, 0.0986, 0.7732], ["O", "8f", 0.1085, 0.4076, 0.1343], ["O", "8f", 0.1372, 0.2631, 0.6564], ["O", "8f", 0.1413, 0.0294, 0.0153]], "relaxed_in": "r²SCAN", "starting_structure": "a measured one from the Crystallography Open Database"}, "values": {"highest_mode_slope_cm-1_per_GPa": 3.5, "highest_mode_gruneisen_parameter": 0.43, "least_gruneisen_parameter_of_modes_from_50_cm-1": 0.2, "modes": [{"frequency_cm-1": 91, "symmetry": "Ag", "allowed_in": "Raman", "gruneisen_parameter": 3.0, "slope_cm-1_per_GPa": 2.7, "kinetic_energy_and_motion": "Ge 62%, O 37%"}, {"frequency_cm-1": 97, "symmetry": "Bg", "allowed_in": "Raman", "gruneisen_parameter": 0.2, "slope_cm-1_per_GPa": 0.2, "kinetic_energy_and_motion": "Ge 55%, O 18%, Ca 16%"}, {"frequency_cm-1": 117, "symmetry": "Bu", "allowed_in": "infrared", "gruneisen_parameter": 1.0, "slope_cm-1_per_GPa": 1.2, "kinetic_energy_and_motion": "Zn 40%, O 28%, Ge 19%"}, {"frequency_cm-1": 134, "symmetry": "Bg", "allowed_in": "Raman", "gruneisen_parameter": 1.5, "slope_cm-1_per_GPa": 1.9, "kinetic_energy_and_motion": "Zn 70%"}, {"frequency_cm-1": 137, "symmetry": "Ag", "allowed_in": "Raman", "gruneisen_parameter": 1.1, "slope_cm-1_per_GPa": 1.5, "kinetic_energy_and_motion": "Zn 58%, Ge 27%"}, {"frequency_cm-1": 138, "symmetry": "Bu", "allowed_in": "infrared", "gruneisen_parameter": 2.1, "slope_cm-1_per_GPa": 2.8, "kinetic_energy_and_motion": "Ca 34%, Zn 29%, Ge 23%"}, {"frequency_cm-1": 140, "symmetry": "Au", "allowed_in": "infrared", "gruneisen_parameter": 0.6, "slope_cm-1_per_GPa": 0.8, "kinetic_energy_and_motion": "Zn 51%, O 25%, Ge 24%"}, {"frequency_cm-1": 145, "symmetry": "Ag", "allowed_in": "Raman", "gruneisen_parameter": 1.0, "slope_cm-1_per_GPa": 1.4, "kinetic_energy_and_motion": "Ge 35%, Ca 31%, O 17%"}, {"frequency_cm-1": 146, "symmetry": "Bg", "allowed_in": "Raman", "gruneisen_parameter": 2.8, "slope_cm-1_per_GPa": 4.0, "kinetic_energy_and_motion": "Ca 55%, O 34%"}, {"frequency_cm-1": 157, "symmetry": "Bg", "allowed_in": "Raman", "gruneisen_parameter": 1.6, "slope_cm-1_per_GPa": 2.4, "kinetic_energy_and_motion": "Ca 48%, O 25%, Ge 16%"}, {"frequency_cm-1": 183, "symmetry": "Au", "allowed_in": "infrared", "gruneisen_parameter": 2.28, "slope_cm-1_per_GPa": 4.0, "kinetic_energy_and_motion": "Ca 47%, Ge 36%"}, {"frequency_cm-1": 183, "symmetry": "Bg", "allowed_in": "Raman", "gruneisen_parameter": 0.69, "slope_cm-1_per_GPa": 1.2, "kinetic_energy_and_motion": "Zn 56%, Ge 30%"}, {"frequency_cm-1": 185, "symmetry": "Ag", "allowed_in": "Raman", "gruneisen_parameter": 1.66, "slope_cm-1_per_GPa": 3.0, "kinetic_energy_and_motion": "O 75%, Ge 16%"}, {"frequency_cm-1": 198, "symmetry": "Bu", "allowed_in": "infrared", "gruneisen_parameter": 1.71, "slope_cm-1_per_GPa": 3.2, "kinetic_energy_and_motion": "O 49%, Zn 21%, Ca 19%"}, {"frequency_cm-1": 205, "symmetry": "Bu", "allowed_in": "infrared", "gruneisen_parameter": 2.07, "slope_cm-1_per_GPa": 4.1, "kinetic_energy_and_motion": "O 58%, Zn 29%"}, {"frequency_cm-1": 220, "symmetry": "Ag", "allowed_in": "Raman", "gruneisen_parameter": 2.22, "slope_cm-1_per_GPa": 4.7, "kinetic_energy_and_motion": "Ge 33%, O 26%, Ca 22%"}, {"frequency_cm-1": 223, "symmetry": "Bu", "allowed_in": "infrared", "gruneisen_parameter": 0.48, "slope_cm-1_per_GPa": 1.0, "kinetic_energy_and_motion": "Ge 29%, O 27%, Ca 24%"}, {"frequency_cm-1": 224, "symmetry": "Au", "allowed_in": "infrared", "gruneisen_parameter": 2.03, "slope_cm-1_per_GPa": 4.3, "kinetic_energy_and_motion": "O 51%, Ca 21%, Zn 20%"}, {"frequency_cm-1": 235, "symmetry": "Bg", "allowed_in": "Raman", "gruneisen_parameter": 1.29, "slope_cm-1_per_GPa": 2.9, "kinetic_energy_and_motion": "Ge 40%, O 30%, Zn 16%"}, {"frequency_cm-1": 244, "symmetry": "Au", "allowed_in": "infrared", "gruneisen_parameter": 0.79, "slope_cm-1_per_GPa": 1.9, "kinetic_energy_and_motion": "Ge 48%, O 48%"}, {"frequency_cm-1": 256, "symmetry": "Ag", "allowed_in": "Raman", "gruneisen_parameter": 1.0, "slope_cm-1_per_GPa": 2.5, "kinetic_energy_and_motion": "O 45%, Ge 36%, Ca 18%"}, {"frequency_cm-1": 256, "symmetry": "Bu", "allowed_in": "infrared", "gruneisen_parameter": 2.01, "slope_cm-1_per_GPa": 4.9, "kinetic_energy_and_motion": "O 40%, Ca 40%, Ge 20%"}, {"frequency_cm-1": 272, "symmetry": "Bg", "allowed_in": "Raman", "gruneisen_parameter": 1.52, "slope_cm-1_per_GPa": 4.0, "kinetic_energy_and_motion": "O 84%"}, {"frequency_cm-1": 280, "symmetry": "Au", "allowed_in": "infrared", "gruneisen_parameter": 0.58, "slope_cm-1_per_GPa": 1.6, "kinetic_energy_and_motion": "O 50%, Ge 39%"}, {"frequency_cm-1": 285, "symmetry": "Ag", "allowed_in": "Raman", "gruneisen_parameter": 1.35, "slope_cm-1_per_GPa": 3.7, "kinetic_energy_and_motion": "O 78%"}, {"frequency_cm-1": 286, "symmetry": "Bu", "allowed_in": "infrared", "gruneisen_parameter": 1.29, "slope_cm-1_per_GPa": 3.5, "kinetic_energy_and_motion": "O 40%, Ca 32%, Ge 18%"}, {"frequency_cm-1": 289, "symmetry": "Bg", "allowed_in": "Raman", "gruneisen_parameter": 1.03, "slope_cm-1_per_GPa": 2.9, "kinetic_energy_and_motion": "Ge 35%, O 32%, Ca 24%"}, {"frequency_cm-1": 290, "symmetry": "Bg", "allowed_in": "Raman", "gruneisen_parameter": 1.02, "slope_cm-1_per_GPa": 2.8, "kinetic_energy_and_motion": "O 59%, Ca 24%"}, {"frequency_cm-1": 313, "symmetry": "Au", "allowed_in": "infrared", "gruneisen_parameter": 0.6, "slope_cm-1_per_GPa": 1.8, "kinetic_energy_and_motion": "O 85%"}, {"frequency_cm-1": 319, "symmetry": "Bu", "allowed_in": "infrared", "gruneisen_parameter": 0.7, "slope_cm-1_per_GPa": 2.1, "kinetic_energy_and_motion": "O 79%"}, {"frequency_cm-1": 322, "symmetry": "Ag", "allowed_in": "Raman", "gruneisen_parameter": 1.15, "slope_cm-1_per_GPa": 3.5, "kinetic_energy_and_motion": "O 93%"}, {"frequency_cm-1": 350, "symmetry": "Bg", "allowed_in": "Raman", "gruneisen_parameter": 1.04, "slope_cm-1_per_GPa": 3.5, "kinetic_energy_and_motion": "O 88%"}, {"frequency_cm-1": 355, "symmetry": "Au", "allowed_in": "infrared", "gruneisen_parameter": 1.02, "slope_cm-1_per_GPa": 3.5, "kinetic_energy_and_motion": "O 83%"}, {"frequency_cm-1": 358, "symmetry": "Bu", "allowed_in": "infrared", "gruneisen_parameter": 0.67, "slope_cm-1_per_GPa": 2.3, "kinetic_energy_and_motion": "O 88%"}, {"frequency_cm-1": 373, "symmetry": "Bu", "allowed_in": "infrared", "gruneisen_parameter": 0.97, "slope_cm-1_per_GPa": 3.5, "kinetic_energy_and_motion": "O 87%"}, {"frequency_cm-1": 383, "symmetry": "Ag", "allowed_in": "Raman", "gruneisen_parameter": 0.81, "slope_cm-1_per_GPa": 3.0, "kinetic_energy_and_motion": "O 87%"}, {"frequency_cm-1": 390, "symmetry": "Au", "allowed_in": "infrared", "gruneisen_parameter": 0.4, "slope_cm-1_per_GPa": 1.5, "kinetic_energy_and_motion": "O 75%, Ge 23%"}, {"frequency_cm-1": 416, "symmetry": "Bg", "allowed_in": "Raman", "gruneisen_parameter": 0.66, "slope_cm-1_per_GPa": 2.6, "kinetic_energy_and_motion": "O 76%"}, {"frequency_cm-1": 424, "symmetry": "Ag", "allowed_in": "Raman", "gruneisen_parameter": 0.92, "slope_cm-1_per_GPa": 3.7, "kinetic_energy_and_motion": "O 88%"}, {"frequency_cm-1": 438, "symmetry": "Au", "allowed_in": "infrared", "gruneisen_parameter": 0.81, "slope_cm-1_per_GPa": 3.4, "kinetic_energy_and_motion": "O 94%"}, {"frequency_cm-1": 444, "symmetry": "Bg", "allowed_in": "Raman", "gruneisen_parameter": 0.66, "slope_cm-1_per_GPa": 2.8, "kinetic_energy_and_motion": "O 90%"}, {"frequency_cm-1": 487, "symmetry": "Au", "allowed_in": "infrared", "gruneisen_parameter": 0.98, "slope_cm-1_per_GPa": 4.6, "kinetic_energy_and_motion": "O 80%, Ge 20%"}, {"frequency_cm-1": 499, "symmetry": "Bu", "allowed_in": "infrared", "gruneisen_parameter": 0.73, "slope_cm-1_per_GPa": 3.5, "kinetic_energy_and_motion": "O 74%, Ge 25%"}, {"frequency_cm-1": 513, "symmetry": "Bg", "allowed_in": "Raman", "gruneisen_parameter": 0.86, "slope_cm-1_per_GPa": 4.2, "kinetic_energy_and_motion": "O 71%, Ge 28%"}, {"frequency_cm-1": 544, "symmetry": "Ag", "allowed_in": "Raman", "gruneisen_parameter": 0.74, "slope_cm-1_per_GPa": 3.9, "kinetic_energy_and_motion": "O 80%, Ge 18%"}, {"frequency_cm-1": 711, "symmetry": "Bu", "allowed_in": "infrared", "gruneisen_parameter": 0.27, "slope_cm-1_per_GPa": 1.9, "kinetic_energy_and_motion": "O 92%; stretches Ge–O"}, {"frequency_cm-1": 714, "symmetry": "Ag", "allowed_in": "Raman", "gruneisen_parameter": 0.29, "slope_cm-1_per_GPa": 2.0, "kinetic_energy_and_motion": "O 92%; stretches Ge–O"}, {"frequency_cm-1": 743, "symmetry": "Au", "allowed_in": "infrared", "gruneisen_parameter": 0.86, "slope_cm-1_per_GPa": 6.1, "kinetic_energy_and_motion": "O 89%; stretches Ge–O"}, {"frequency_cm-1": 743, "symmetry": "Bg", "allowed_in": "Raman", "gruneisen_parameter": 0.75, "slope_cm-1_per_GPa": 5.4, "kinetic_energy_and_motion": "O 88%; stretches Ge–O"}, {"frequency_cm-1": 760, "symmetry": "Bu", "allowed_in": "infrared", "gruneisen_parameter": 0.82, "slope_cm-1_per_GPa": 6.0, "kinetic_energy_and_motion": "O 81%, Ge 19%; stretches Ge–O"}, {"frequency_cm-1": 793, "symmetry": "Ag", "allowed_in": "Raman", "gruneisen_parameter": 0.7, "slope_cm-1_per_GPa": 5.3, "kinetic_energy_and_motion": "O 81%, Ge 19%; stretches Ge–O"}, {"frequency_cm-1": 804, "symmetry": "Bg", "allowed_in": "Raman", "gruneisen_parameter": 0.69, "slope_cm-1_per_GPa": 5.3, "kinetic_energy_and_motion": "O 83%, Ge 17%; stretches Ge–O"}, {"frequency_cm-1": 812, "symmetry": "Au", "allowed_in": "infrared", "gruneisen_parameter": 0.53, "slope_cm-1_per_GPa": 4.1, "kinetic_energy_and_motion": "O 88%; stretches Ge–O"}, {"frequency_cm-1": 820, "symmetry": "Bu", "allowed_in": "infrared", "gruneisen_parameter": 0.61, "slope_cm-1_per_GPa": 4.8, "kinetic_energy_and_motion": "O 88%; stretches Ge–O"}, {"frequency_cm-1": 834, "symmetry": "Ag", "allowed_in": "Raman", "gruneisen_parameter": 0.67, "slope_cm-1_per_GPa": 5.4, "kinetic_energy_and_motion": "O 91%; stretches Ge–O"}, {"frequency_cm-1": 838, "symmetry": "Bg", "allowed_in": "Raman", "gruneisen_parameter": 0.36, "slope_cm-1_per_GPa": 2.9, "kinetic_energy_and_motion": "O 95%; stretches Ge–O"}, {"frequency_cm-1": 840, "symmetry": "Au", "allowed_in": "infrared", "gruneisen_parameter": 0.43, "slope_cm-1_per_GPa": 3.5, "kinetic_energy_and_motion": "O 92%; stretches Ge–O"}], "bulk_modulus_GPa": 104, "percent_change_of_axes_for_1_percent_of_volume": {"a": 0.28, "b": 0.49, "c": 0.32}}, "ground_state": {"method": "r²SCAN", "program": "dft", "energy_above_hull_meV_per_atom": 10, "magnetic_order": "none"}, "notes_on_the_results": {"notes": ["A separate calculation of its harmonic spectrum, by frozen waves, found no imaginary mode at its own wavevectors."]}, "run_times": {"this_property": ["r²SCAN relaxation in a fixed cell, 9 runs (20 atoms, 180 k-points): from 16 s (4 steps) to 26 s (5 steps) on 16 vCPUs (AMD EPYC), summing to 3.0 min.", "r²SCAN DFPT Γ-point phonons with their ground state, 3 runs (20 atoms, 45 k-points): 31 to 36 s each on 16 vCPUs (AMD EPYC), summing to 1.7 min.", "Together these used 75 vCPU-minutes."]}}